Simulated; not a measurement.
{"fragment": "CFCOH", "formula": "C2HOF", "face": "Rh(211)", "about": "Part of a network of reactions for the thermal atomic layer deposition of Rh on itself. The slab was cut from the crystal at rev-vdW-DF2's lattice (a = 3.811 Å), and is 8.4 Å thick, with its lowest 50% of atoms held. It has (111) terraces three atoms wide, between (100) steps. In rev-vdW-DF2's tests of this slab with Cl, CO and an adatom, a finer k-mesh than the energies' moved an energy of adsorption by up to 0.02 eV (1.3%), a wider cell (where the site was the same) by 0.006 eV (0.4%), and more held layers by 0.03 eV (1.7%), where the percentages are of those energies' mean size. The clean slab has no moment in rev-vdW-DF2, but r²SCAN+rVV10 has a magnetic state that is 2 meV an atom lower, which isn't used.", "method": "Plane-wave PAW DFT. rev-vdW-DF2 made the structures and vibrations, from starts that learned potentials proposed, and r²SCAN+rVV10, optB88-vdW and RPBE are single points on those structures. optB88-vdW is close kin to rev-vdW-DF2, so their agreement shows little, and RPBE has no dispersion, so it binds large fragments too weakly. A star marks what is adsorbed. Each fragment is alone in its cell on a clean face, where a film that grows is crowded and rough. Energies are electronic, with no zero-point energy unless they say so. The slab is Rh72, with its lowest 36 atoms held, in a cell of 1.07 nm² by 25 Å, with a dipole correction. Its k-mesh is 2×2 shifted for structures and 3×3 for energies, which are extrapolated from a Gaussian smearing of 0.2 eV. Each energy had a search for lower electronic states. rev-vdW-DF2's also tested for a magnet, and the other methods have spin only where it found one. Free molecules and solids were relaxed in rev-vdW-DF2 too, in cells and meshes of their own, and each method has one cutoff for them and the slab. Atoms count as bonded within 1.22 times the sum of their covalent radii plus 0.1 Å, and hollows of different stacking aren't told apart. Wavenumbers are with the slab held still, so by the reduced mass the stretch of a bond to one of its atoms is too low, by up to about half where that atom is much the lighter.", "search": "The learned potential PET-MAD relaxed 112 starts, which were made by docking it at random sites. It then tried 64 changes to the lowest. Another learned potential relaxed 144 more starts. DFT relaxed 3 of the proposed structures.", "known_errors": ["Against 9 binding energies of H, O and small molecules on Ru, Rh and Ir, derived from measurements, the mean absolute error was 0.33 eV (29% of the mean size) in rev-vdW-DF2, 0.49 (43%) in r²SCAN+rVV10, 0.33 (29%) in optB88-vdW and 0.29 (25%) in RPBE. In rev-vdW-DF2, all of them were too strong. RPBE's error is mostly that of NH₃ and two alkanes, which it binds too weakly or not at all. In rev-vdW-DF2, 7 differences between them of over 0.2 eV (0.61 on average) were 25% off, and 100% had the right sign. So rev-vdW-DF2 missed our pass mark (0.2 eV and 25%, with differences under 50% off and 85% right in sign). Trends between faces are barely tested. No measured case had a halogen, a precursor or a large ligand, or was on Mo or a compound.", "A random 75 early fragments were searched again, about three times as hard and from another seed. In rev-vdW-DF2 that found a state over 0.1 eV lower (3% of a mean formation energy) in 6 of them, by at most 0.8 eV. The larger ones among them had had about 50 to 65 starts on PET-MAD, where later ones have 112."], "adsorption_energy_eV": {"reaction": "CFCOH(g) → CFCOH*", "rev-vdW-DF2": -4.71, "r²SCAN+rVV10": -5.23, "optB88-vdW": -4.58, "RPBE": -3.6, "range": "1.63 eV, 36% of their mean size (0.65 eV without RPBE)", "signs": "agree"}, "formation_energy_eV": {"reaction": "H2O(g) + 2 CH4(g) + HF(g) → CFCOH* + 5 H2(g)", "rev-vdW-DF2": 2.43, "r²SCAN+rVV10": 2.53, "optB88-vdW": 2.48, "RPBE": 3.78, "range": "1.35 eV, 48% of their mean size (0.10 eV without RPBE)", "signs": "agree"}, "desorption": {"about": "Whole, by detailed balance with an ideal gas, assuming that every collision sticks with no barrier, on 15 sites a nm². It may react sooner. The adsorbate's atoms vibrate harmonically on a rigid slab, with imaginary modes and those under 50 cm⁻¹ raised to that, which understates the entropy of what is loosely bound.", "°C": [200, 300, 400], "rev-vdW-DF2_zero_point_change_on_adsorbing_eV": 0.06, "free_energy_of_adsorption_at_10_Pa_eV": {"rev-vdW-DF2": [-3.26, -2.97, -2.67], "r²SCAN+rVV10": [-3.79, -3.49, -3.2], "optB88-vdW": [-3.14, -2.84, -2.55], "RPBE": [-2.15, -1.85, -1.56]}, "log10_rate_constant_per_s": {"rev-vdW-DF2": [-30.7, -22.1, -16.1], "r²SCAN+rVV10": [-36.3, -26.7, -20.0], "optB88-vdW": [-29.4, -21.0, -15.1], "RPBE": [-18.9, -12.3, -7.7], "range": [17.4, 14.4, 12.3], "range_without_RPBE": [6.9, 5.7, 4.9]}}, "in_rev-vdW-DF2": {"bonded": "C to 2 Rh (×2)", "bonds_to_the_slab_Å": {"C3–Rh(s)": [2.07, 2.08], "C4–Rh(s)": [2.04, 2.06]}, "own_bonds_Å": {"O1–H2": 0.98, "O1–C3": 1.36, "C3–C4": 1.46, "C4–F5": 1.37}, "bader_charge_e": -0.35, "bader_charges_e": {"O1": -1.06, "H2": 0.56, "C3": 0.39, "C4": 0.37, "F5": -0.62}, "work_function_eV": {"clean": 5.15, "with_it": 5.28}, "d_band_centre_of_the_bonded_atoms_when_clean_eV": -1.73, "largest_move_of_a_slab_atom_Å": 0.12, "wavenumbers_cm-1": "130 144 154 250 274 330 388 419 534 728 938 1036 1156 1305 3536", "poses_and_their_eV_above_it_on_the_structures_mesh": [["C to 2 Rh (×2)", 0.0], ["C to 2 Rh (×2)", 0.28], ["O to 1 Rh; C to 3 Rh; C to 2 Rh", 0.32]], "structure_Å": "O1 0.00 0.00 1.76; H2 -0.75 0.62 1.61; C3 0.11 -0.79 0.66; C4 1.22 -1.73 0.64; F5 2.04 -1.72 1.74; Rh(s) -0.08 -0.07 -1.28; Rh(s) -1.54 -1.85 0.00; Rh(s) 2.01 -1.78 -1.26; Rh(s) 0.56 -3.56 0.00"}, "run_times": ["a search for a fragment's poses with the learned potential PET-MAD (77 atoms): 465 s on 16 vCPUs (AMD EPYC).", "relaxations with a learned potential, and not DFT (77 atoms): 24 s on one shared H100.", "rev-vdW-DF2 relaxation of a slab, 4 runs (72 to 77 atoms): 34 to 226 s each on 16 vCPUs (AMD EPYC, Intel Xeon).", "rev-vdW-DF2 single point on a slab, with a search for lower electronic states, 3 runs (72 to 77 atoms): 25 to 583 s each on 16 vCPUs (AMD EPYC, Intel Xeon).", "r²SCAN+rVV10 single point on a slab, with a search for lower electronic states, 2 runs (72 to 77 atoms): 122 to 191 s each on 16 vCPUs (AMD EPYC).", "optB88-vdW single point on a slab, with a search for lower electronic states, 2 runs (72 to 77 atoms): 38 to 95 s each on 16 vCPUs (AMD EPYC).", "RPBE single point on a slab, with a search for lower electronic states, 2 runs (72 to 77 atoms): 29 to 45 s each on 16 vCPUs (AMD EPYC).", "rev-vdW-DF2 force constants of an adsorbate by finite differences in the DFT code (77 atoms): 476 s on 16 vCPUs (AMD EPYC)."]}